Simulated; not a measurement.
{"what": "Modifying a surface, as before an etch: added Cl, on bare Al(100)", "coverage": "16 Cl atoms in the cell, which is 12.6 per nm², or 1 for each (1×1) cell of the unreconstructed face", "series": "The coverage changes, through 1, 4, 8, 12, 16 and 24 in the cell.", "method": "Plane-wave PAW DFT in our DFT code, with a smooth cutoff centred on 570 eV, a Γ-centred 3×3 mesh, a dipole correction, and Gaussian smearing of 0.2 eV, extrapolated to zero. Slabs and gases were relaxed in r²SCAN+rVV10. RPBE and rev-vdW-DF2 are single points on the r²SCAN+rVV10 structures and lattice, and of those only rev-vdW-DF2 has dispersion. The cell keeps the untreated lattice, so a modified layer can be strained. Energies have no zero-point, thermal or spin–orbit terms, and none is a barrier. Each slab's energy had a search for lower electronic states, spin-polarised ones included. Each gas is the lowest of a few shapes, in each functional's own lowest spin, which needn't be the measured ground state.", "starting_surface": "Al₈₀, over 127.3 Å². The slab was cut from the bulk crystal, with 5 atomic layers. The lowest 2 are held at the bulk's places.", "search": "Basin hopping with short anneals, on the learned potentials PET-MAD-XS and PET-MAD-S (1.6), which have no spin, tried 30,596 structures, with the added atoms on the surface, in its bonds and beneath it. From the lowest, 200 more were tried on another learned potential. The lowest structures at a lower coverage (repeated at other sites), at a neighbouring coverage (after a further search) and with other added elements were also tried here, first on a learned potential. The surface's own atoms could move, but none was added or lost. A structure didn't count if a molecule had come off, if two like added atoms had bonded, if one lay among the held atoms, or if it stood over 6 Å above the starting top. DFT calculated 20 of them and relaxed 11, with PET-MAD-S choosing the optimiser's steps. DFT ranked them without spin, apart from the few that had a search for lower states. The lowest in this cell needn't be the real surface's form, nor one that it can reach.", "known_errors": "This kind's check against measurements passed for structures, and missed for energies and levels. In r²SCAN+rVV10, 25 bond lengths of adatoms on metals, Si and Ge were off by a mean 1.3% (0.03 Å), and the commonest site was right in all 30 layers, though for I on Ni(100) the lowest structure was a rebuilt one, and not the measured overlayer. It overbound H, O, Cl and I on metals by a mean 12% of the bond to the free atom (0.41 eV in 14 cases, against a mark of 8%), and by 28% in the four with a halogen. On those 14, rev-vdW-DF2 erred by 12% and RPBE by 5%. They take the lowest calculated coverage, which can be below the measured one. In r²SCAN+rVV10, eight changes of a work function, ionisation energy or electron affinity were off by a mean 38% (0.51 eV, against a mark of 25%), and 11 of 12 measured signs were right. The largest error was 87% (2.6 eV), for O on diamond, where the search found a rebuilt layer that the real surface needn't have. Against nine measured enthalpies of reactions among main-group gases, the bare electronic energies were off by a mean 2% (0.16 eV) in r²SCAN+rVV10, 8% in RPBE, 5% in rev-vdW-DF2 and 2% in HSE06. Against four of tungsten's fluorides, which also lack spin–orbit coupling, r²SCAN+rVV10 overbound by a mean 7% (0.9 eV). Removal energies haven't been checked against measurements, and aren't etch rates. They can jump by several eV between coverages, with how well the hole heals. Of about 1,600 whose remaining atoms another calculation also reached, a fifth were over 10% lower with the rest in its lowest known form. RPBE's removal energies can be far below the others'. In one test each on Si, TiN and HfO₂, relaxing the slabs in RPBE at its own volume raised them by 1, 5 and 19% (up to 0.65 eV), which closed under a fifth of that difference. A second search, twice as hard and from another seed, ended over 0.05 eV a cell above or below the first in 3 of 78 plain overlayers, and in 33 of 76 rebuilt layers. Those 33 differed by a median 3% of the mean reaction energy (0.04 eV), and four by over 10%. On the same structures and one k-point, VASP differed from our DFT code by a mean 0.7% in both 173 reaction energies (0.01 eV) and 100 removal energies (0.03 eV). Lower structures can still have been missed. A rebuilt layer's shift of levels depends on the structure that its search ended in, which all the methods share. In 76 such layers a second search moved it by a mean 22% (0.24 eV) in r²SCAN+rVV10, and by up to 2 eV, with a change of sign. It moved 78 plain overlayers' shifts by a mean 4%, and seven of those by 0.05 to 0.5 eV.", "lowest_structure_in_r²SCAN+rVV10": "Back bonds broken in the cell: 39. Added atoms that lie beneath a neighbour: 4. Atoms other than H, N, O, S and halogens that lie over 1.2 Å from the starting places that they best match: 6 Al (up to 4.9 Å; 5 lifted by over 1.5 Å, and at most 3.6). New bonds among the surface's own atoms: 6 Al–Al.", "reaction_energies_eV (negative is downhill)": [{"reaction": "1/2 Cl₂(g) → Cl(surface)", "mean_from_the_starting_surface": {"r²SCAN+rVV10": -2.4, "RPBE": -1.92, "rev-vdW-DF2": -2.23}, "methods_on_its_sign": "they agree", "mean_from_12_to_16_in_the_cell": {"r²SCAN+rVV10": -2.41, "RPBE": -1.86, "rev-vdW-DF2": -2.23}}, {"reaction": "Cl(g) → Cl(surface)", "mean_from_the_starting_surface": {"r²SCAN+rVV10": -3.71, "RPBE": -3.22, "rev-vdW-DF2": -3.64}, "methods_on_its_sign": "they agree"}, {"reaction": "HCl(g) → Cl(surface) + 1/2 H₂(g)", "mean_from_the_starting_surface": {"r²SCAN+rVV10": -1.44, "RPBE": -1.02, "rev-vdW-DF2": -1.37}, "methods_on_its_sign": "they agree"}], "taking_off_an_atom": {"about": "The energy to take one atom of the surface into the gas, alone or with ligands from within 5 Å. PET-MAD-S ranked up to 12 unlike atoms that have enough within that reach, mostly with only their own and the nearest others, and DFT relaxed what the easiest of those left behind. That had no further search, so each value is an upper bound on its reaction's energy in this cell. A lone atom was taken from a modified site. Bonds and moves are net changes, since a like atom can drop into the hole. Only these products were tried.", "from_this_surface": [{"leaves_as": "AlCl₃(g)", "its_unpaired_electrons_in_r²SCAN+rVV10": 0, "energy_eV": {"r²SCAN+rVV10": 1.27, "RPBE": -0.24, "rev-vdW-DF2": 1.08}, "methods_on_the_sign": "they disagree, though the two with dispersion agree", "bonds_cut": {"Al–Cl": 2}, "net_bonds_gained_by_the_rest": {"Al–Cl": 2}, "its_ligands": "It had 3 of its 3 ligands already.", "atoms_tried": 9, "largest_move_of_the_rest_Å": 2.29}, {"leaves_as": "AlCl(g)", "its_unpaired_electrons_in_r²SCAN+rVV10": 0, "energy_eV": {"r²SCAN+rVV10": 2.17, "RPBE": 0.94, "rev-vdW-DF2": 1.6}, "methods_on_the_sign": "they agree", "bonds_cut": {"Al–Al": 4, "Al–Cl": 2}, "net_bonds_gained_by_the_rest": {"Al–Cl": 2}, "its_ligands": "It had 1 of its 1 ligand, but by the net change it left 1 of those behind, and took 1 from other atoms.", "atoms_tried": 9, "largest_move_of_the_rest_Å": 1.73}], "from_the_starting_surface": [{"leaves_as": "Al(g)", "its_unpaired_electrons_in_r²SCAN+rVV10": 1, "energy_eV": {"r²SCAN+rVV10": 4.15, "RPBE": 3.53, "rev-vdW-DF2": 3.69}, "methods_on_the_sign": "they agree", "bonds_cut": {"Al–Al": 8}, "atoms_tried": 1, "largest_move_of_the_rest_Å": 0.09}]}, "the_modified_layer": {"about": "All in r²SCAN+rVV10, as means over each group. For the surface's own atoms, two numbers are the values before and after the modification. Bonds are judged by distance. A back bond joins two of the starting surface's atoms, other than H and terminal groups, and counts as broken once it's 25% longer or another atom has gone into it. ICOHP (more negative for a stronger covalent bond, and not a bond energy) and the bond order ICOBI come from our DFT code's own, still provisional projection, and compare only between bonds of the same elements. Bader's charges are left out where their basins are in doubt. Löwdin's depend on the projection, and show only trends.", "added_atoms": [{"atoms": "10 Cl, bonded to 1 Al", "height_over_those_Å": 0.47, "Bader_charge_e": -0.82, "Löwdin_charge_e": -0.28, "Cl–Al": {"length_Å": 2.1, "range_Å": [2.06, 2.13], "ICOHP_eV": -7.02, "ICOBI": 0.87}}, {"atoms": "4 Cl, bonded to 2 Al, with at least one of those over 0.6 Å above it", "height_over_those_Å": 0.0, "Bader_charge_e": -0.89, "Löwdin_charge_e": -0.15, "Cl–Al": {"length_Å": 2.306, "range_Å": [2.23, 2.42], "ICOHP_eV": -4.58, "ICOBI": 0.54}}, {"atoms": "2 Cl, bonded to 2 Al", "height_over_those_Å": 1.1, "Bader_charge_e": -0.86, "Löwdin_charge_e": -0.09, "Cl–Al": {"length_Å": 2.26, "ICOHP_eV": -5.02, "ICOBI": 0.6}}], "lowest_and_highest_added_atom_over_the_starting_top_Å": [1.61, 5.27], "mean_distance_to_the_nearest_like_added_atom_Å": {"Cl": 3.44}, "the_surface's_atoms": [{"atoms": "5 Al, bonded to 1 Cl of the added atoms", "rise_Å": 0.21, "Bader_charge_e": [0.0, null], "change_of_Löwdin_charge_e": 0.19, "back_bonds_an_atom": {"before": 8.0, "kept": 5.4, "broken": 2.6, "new": {"Al": 0.8}}, "kept_back_bonds": {"to": "Al", "length_Å": [2.843, 2.809], "ICOHP_eV": [-1.97, -2.16], "ICOBI": [0.307, 0.339]}}, {"atoms": "1 lifted Al, bonded to 1 Cl of the added atoms", "rise_Å": 1.57, "Bader_charge_e": [0.0, null], "change_of_Löwdin_charge_e": 0.25, "back_bonds_an_atom": {"before": 8.0, "kept": 1.0, "broken": 7.0, "new": {"Al": 3.0}}, "kept_back_bonds": {"to": "Al", "length_Å": [2.82, 2.69], "ICOHP_eV": [-2.58, -2.82], "ICOBI": [0.39, 0.452]}}, {"atoms": "4 lifted Al, bonded to 4 Cl of the added atoms", "rise_Å": 3.53, "Bader_charge_e": [0.0, 2.47], "change_of_Löwdin_charge_e": 0.86, "back_bonds_an_atom": {"before": 8.0, "kept": 0.2, "broken": 7.8}, "kept_back_bonds": {"to": "Al", "length_Å": [2.822, 3.426], "ICOHP_eV": [-2.57, -0.3], "ICOBI": [0.389, 0.022]}}], "broken_back_bonds_in_the_cell": 39}, "levels_eV": {"work_function_before_and_after": {"r²SCAN+rVV10": [4.42, 5.68], "RPBE": [4.24, 5.52], "rev-vdW-DF2": [4.44, 5.73]}, "its_change": {"r²SCAN+rVV10": 1.26, "RPBE": 1.28, "rev-vdW-DF2": 1.29}}, "other_structures": {"others_that_r²SCAN+rVV10_relaxed_to_within_0.01_to_0.2_eV_a_cell": 3}, "structure": {"about": "Relaxed in r²SCAN+rVV10, in Cartesian Å, and without its 48 deepest atoms.", "cell": [[11.281, 0.0, 0.0], [0.0, 11.281, 0.0], [0.0, 0.0, 27.0]], "added": ["Cl 0.22 2.16 15.32", "Cl 8.32 8.22 15.29", "Cl 8.05 1.05 15.20", "Cl 0.09 6.04 15.12", "Cl 5.97 6.18 13.74", "Cl 2.70 0.42 13.69", "Cl 2.55 8.01 13.39", "Cl 5.68 9.69 13.32", "Cl 5.49 2.60 13.29", "Cl 2.77 4.53 13.28", "Cl 10.80 10.45 13.25", "Cl 8.72 3.85 12.99", "Cl 0.28 2.28 11.82", "Cl 8.00 0.66 11.79", "Cl 8.32 8.01 11.77", "Cl 0.18 6.15 11.66"], "others": ["Al 0.50 0.98 13.65", "Al 7.10 8.16 13.63", "Al 1.47 6.20 13.57", "Al 7.56 2.14 13.50", "Al 5.53 5.55 11.62", "Al 2.97 11.16 11.54", "Al 4.15 7.09 10.02", "Al 4.28 1.47 9.97", "Al 7.04 7.03 9.97", "Al 1.41 1.35 9.96", "Al 1.39 7.08 9.95", "Al 7.04 4.22 9.93", "Al 1.43 9.81 9.93", "Al 4.16 4.19 9.92", "Al 4.34 9.79 9.91", "Al 7.05 1.48 9.90", "Al 11.26 11.24 8.05", "Al 8.49 5.62 8.04", "Al 8.52 2.85 8.04", "Al 11.23 8.46 8.04", "Al 2.78 5.62 8.03", "Al 0.01 2.81 8.03", "Al 8.46 8.46 8.03", "Al 5.67 11.26 8.02", "Al 8.46 0.02 8.02", "Al 2.79 2.82 8.02", "Al 5.67 8.45 8.01", "Al 11.28 5.65 8.00", "Al 5.58 5.63 7.95", "Al 2.88 11.26 7.94", "Al 2.86 8.47 7.90", "Al 5.60 2.85 7.89"]}, "run_times": ["r²SCAN+rVV10 relaxation of the starting surface in our DFT code, with other functionals' single points (80 atoms): 483 s on 16 vCPUs (AMD EPYC).", "r²SCAN+rVV10 relaxations of a gas in our DFT code, with other functionals' single points, 7 runs (1 to 4 atoms): 29 to 1,029 s each on 8 vCPUs (AMD EPYC).", "relaxations with the treatment undone, on the learned potential PET-MAD-S (1.6): 32 s on 32 vCPUs (AMD EPYC 9755).", "r²SCAN+rVV10 relaxations of the surfaces that products leave behind, in our DFT code, with other functionals' single points, 2 runs (79 to 92 atoms): 446 to 2,989 s each on 32 vCPUs (AMD EPYC 9755, Intel Xeon).", "basin hopping on the learned potentials PET-MAD-XS and PET-MAD-S (1.6), 3 runs (96 atoms): 2,779 to 3,558 s each on 16 vCPUs (AMD EPYC).", "random changes to structures, with no calculation: 7 s on 4 vCPUs (AMD EPYC).", "relaxations with a learned potential, and not DFT, 7 runs (96 atoms): 1 to 34 s each on one shared H100.", "r²SCAN+rVV10 relaxations of a coverage's candidates in our DFT code, with other functionals' single points (96 atoms): 1,458 s on 32 vCPUs (Intel Xeon)."]}